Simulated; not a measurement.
{"formula": "Cs2U3ReO12", "space_group": "R-3m", "property": "effective masses", "method": {"name": "r²SCAN+U without spin–orbit coupling or phonons, as the bare bands' conductivity masses, averaged over each edge's carriers at 300 K", "program": "The DFT code and BoltzTraP2 26.3.1"}, "notes": ["A carrier's mass is the harmonic mean over directions.", "The distance to the next band is the least at one k-point, among the states within 0.1 eV of the edge.", "The masses are averaged over magnetic domains.", "The moments are held in their order, which a real crystal may have lost at 300 K. Another order, even of nearly the same energy, can halve or double a heavy mass.", "Values are capped at 50 mₑ. A heavier mass is only rough, and the interpolation's noise can make it far too light.", "These masses can depend strongly on the U, and with the same U two codes differed by a quarter in one of our tests. Real carriers in such a crystal may hop as small polarons, which are left out.", "In reality an actinide's 5f bands are much changed by spin–orbit coupling and by correlation, which are left out, so the figures for any edge that is made of them are only a rough guide.", "The remaining notes are on the crystal's structure and ground state.", "The ground state's moments on uranium are the spins alone, without the orbital moments that spin–orbit coupling brings. The real moments on uranium, and their order, may be quite different, or they may vanish.", "In our tests on UO₂, CeO₂ and CeF₃, the gap in r²SCAN+U was about 1 to 3 eV too narrow (against the measured gaps in Chen and Kaltsoyannis, J. Phys. Chem. C 126, 11426, 2022; Lukens et al., Chemical Science, 2023; and Itoh et al., Journal of Luminescence, 2009).", "With spin–orbit coupling a gap in r²SCAN+U is usually too narrow, so it needn't be nearer the real one than the gap without.", "r²SCAN+U can choose the wrong magnetic order, or give one to a crystal that really has none."], "caution": "Some of these results are doubtful; see the notes after them.", "structure": {"cell": {"a": 7.87, "c": 18.891}, "sites": [["Cs", "6c", 0, 0, 0.3766], ["U", "9d", 0.5, 0, 0.5], ["Re", "3a", 0, 0, 0], ["O", "18h", 0.1127, 0.8873, 0.9439], ["O", "18h", 0.1281, 0.8719, 0.1928]], "relaxed_in": "r²SCAN+U (U = 1 eV on uranium)", "starting_structure": "a calculated one from the Alexandria database"}, "values": {"electron_mass_mₑ": 6.7, "electron_masses_by_direction_mₑ": {"in the ab plane": 5.5, "along c": 12}, "electron_density_of_states_mass_mₑ": 9.5, "effective_density_of_conduction_states_at_300_K_per_cm3": 7.3e+20, "distance_to_the_next_conduction_band_of_its_spin_eV": 0.0, "hole_mass_mₑ": 44, "hole_masses_by_direction_mₑ": {"in the ab plane": 29, "along c": "over 50"}, "hole_density_of_states_mass_mₑ": 18, "effective_density_of_valence_states_at_300_K_per_cm3": 2e+21, "distance_to_the_next_valence_band_of_its_spin_eV": 0.0}, "ground_state": {"method": "r²SCAN+U", "program": "dft", "energy_above_hull_meV_per_atom": 40, "magnetic_order": "antiferromagnetic", "kind_of_order_is_decided_in_this_method": false}, "notes_on_the_results": {"notes": ["Holes: 29.4 mₑ in the ab plane and over 7600 along c, with a harmonic mean of 44.0. Their density-of-states mass, with all bands and valleys, is 18.3 mₑ. At the edge's own wavevector, the next band of its spin lies 0.06 eV lower. Among the states within 0.1 eV of the edge, that vertical distance falls to zero.", "The gap of these bands, 1.26 eV, is well under HSE06's, 2.35, so their edges may be other states than the real ones, or have other shapes.", "The magnetic cell is twice as large as the crystal's primitive cell. That folds the bands, so the next band can be the same one, brought from another wavevector.", "The remaining notes are on the crystal's structure and ground state.", "The magnetic order is undecided, since the lowest states are too close to rank with confidence.", "The gap depends on the order: in r²SCAN+U and on the same k-points, another state, with a net moment of 1.0 μB per formula unit, has a gap that is 0.05 eV narrower.", "The ground state's band edges weren't searched for again with spin–orbit coupling, so its gap with that may be too wide."], "on_the_method": {"known_error": "We have no test on magnets or on bands as narrow as its electrons' and holes', whose masses depend strongly on the functional and the U, and whose real carriers often hop as small polarons."}}, "run_times": {"this_property": ["r²SCAN+U single point with band energies, 6 runs (36 atoms, 64 k-points, spin-polarised): from 2.1 min (bands at 41 k-points) to 13 min (bands at 273 k-points) on 16 vCPUs, summing to 51 min.", "BoltzTraP2, band interpolation and Boltzmann transport (36 atoms, 18 bands, 564 irreducible k-points): 8 s on 4 vCPUs (AMD EPYC).", "Together these used 14 vCPU-hours."]}}